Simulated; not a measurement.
{"formula": "Zr2PdGe2", "space_group": "P4/mbm", "property": "electric field gradients and quadrupole couplings", "method": {"name": "r²SCAN", "program": "our DFT code", "known_error": "In our tests on 74 crystals, 83 quadrupole couplings of various elements lay typically 10% from the measured ones, and within 25% four times in five, though small ones can be far off."}, "notes": ["The gradients are for atoms at rest. Vzz is the tensor's principal value of largest size. A coupling is the size of eQVzz/h, for the isotope's tabulated quadrupole moment Q (Stone, IAEA, INDC(NDS)-0833, 2021).", "The gradient at Pd is what is left of large parts that cancel. In our repeats of gradients over 0.3 × 10²¹ V/m² that passed our other checks, our DFT code's and VASP's sizes differed by over a quarter at 3 of 36 sites of Pd and 12 of 55 of Pt."], "caution": "Some of these results are doubtful; see the notes after them.", "values": {"sites": {"Zr": {"Vzz_1e21_V_per_m2": -3.48, "asymmetry": 0.46, "isotope": "91Zr", "quadrupole_coupling_size_MHz": 14.8, "highest_NQR_line_MHz": 4.28}, "Pd": {"Vzz_1e21_V_per_m2": -5.09, "asymmetry": 0.0, "isotope": "105Pd", "quadrupole_coupling_size_MHz": 81.2, "highest_NQR_line_MHz": 24.4}, "Ge": {"Vzz_1e21_V_per_m2": -7.86, "asymmetry": 0.64, "Vzz_axis": "along c", "isotope": "73Ge", "quadrupole_coupling_size_MHz": 37.3, "highest_NQR_line_MHz": 6.0}}}, "structure": {"cell": {"a": 6.632, "c": 4.064}, "sites": [["Zr", "4g", 0.1732, 0.6732, 0], ["Pd", "2b", 0, 0, 0.5], ["Ge", "4h", 0.3677, 0.8677, 0.5]], "relaxed_in": "r²SCAN", "starting_structure": "a calculated one from the Alexandria database"}, "ground_state": {"method": "r²SCAN", "program": "our DFT code", "energy_above_hull_meV_per_atom": 89, "magnetic_order": "none"}, "notes_on_the_results": {"notes": ["By Löwdin's projections, Ge's p orbital along the axis of Vzz holds 1.13 electrons, and the two across it 0.99 each on average. These counts move charge from anions to cations, so they compare only between sites with like neighbours, and to about 0.03 electron. In our tests an imbalance of under 0.2 electron followed the gradient poorly.", "At Zr and Pd, a coarser mesh of k-points may change the gradient by up to a quarter, or by 0.04 × 10²¹ V/m² where it is small."]}, "run_times": {"this_property": ["Our DFT code, r²SCAN single point with electric field gradients (10 atoms, 2,268 k-points): 12 s on 16 vCPUs (AMD EPYC).", "Our DFT code, r²SCAN single point with electric field gradients (10 atoms, 1,024 k-points): 49 s on 4 vCPUs (Intel Xeon).", "Our DFT code, r²SCAN single point (10 atoms, 504 k-points): 38 s on 4 vCPUs (Intel Xeon).", "Together these used 9.0 vCPU-minutes."]}}